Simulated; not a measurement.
{"formula": "Y3Zn", "space_group": "Cmcm", "property": "relaxed structure and formation energy", "method": {"name": "r²SCAN", "program": "dft", "known_error": "On alloys and other crystals with few anions or none in our tests, it missed measured formation enthalpies by 0.05 eV per atom and volumes by 1.5% on average. Its competing phases and elements may have used any of our builds. Put on one zero, their energies agreed within 0.13 meV per atom in nine of ten, but about one magnetic run in fifty ended in another state."}, "notes": ["A learned potential took the relaxation's first steps, and DFT finished it. No distortion of lower symmetry was looked for, except any that an order of spins or orbitals brings, so the crystal may be unstable against one.", "The hull is built from a list of measured and predicted phases of these elements, in the same method. Most of those were relaxed by a learned potential and then loosely by DFT, which in a few left the potential's cell as it was.", "In our tests the cohesive energies of 22 transition metals missed by 0.4 eV per atom on average, and a compound carries its elements' errors in proportion.", "The states at the Fermi level are averaged over about 0.1 eV.", "A label such as Y1 counts that element's sites, in the structure's order.", "The formation energy is relative to hcp Y (ferromagnetic in r²SCAN, unlike the real metal; the moments lower that metal by about 40 meV per Y atom) and hcp Zn.", "r²SCAN can give a metal moments that are too large, or that the real one lacks, and can choose the wrong order."], "values": {"formation_energy_eV_per_atom": -0.173, "energy_above_hull_meV_per_atom": 31, "cohesive_energy_eV_per_atom": 3.63, "band_gap_eV": 0.0, "states_at_fermi_level_per_eV_per_atom": 0.82, "unenhanced_sommerfeld_coefficient_mJ_per_K2_per_mol_of_atoms": 1.94, "density_g_per_cm3": 4.82, "volume_Å3_per_atom": 28.61, "magnetic_order": "antiferromagnetic", "kind_of_order_is_decided_in_this_method": true, "net_moment_μB_per_formula_unit": 0.0, "dimensions_of_bonding": 3, "is_polar": false, "nearest_neighbours_Å": {"Y–Zn": 3.01}, "neighbours": {"Y1": "2 Zn at 3.01 Å (76° apart) and 10 Y (4 at 3.61, 4 at 3.64 and 2 at 3.71 Å)", "Y2": "3 Zn (2 at 3.03 and 1 at 3.31 Å) and 10 Y at 3.56 to 3.77 Å", "Zn": "8 Y (2 at 3.01, 4 at 3.03 and 2 at 3.31 Å)"}, "shortest_distances_of_other_pairs_Å": {"Zn–Zn": 3.71}, "lowest_mixture_of_other_formulas": [{"formula": "Y2Zn", "space_group": "Pnma", "share_of_atoms": 0.75, "formation_energy_eV_per_atom": -0.273, "structure_is_from": "OQMD"}, {"formula": "Y", "share_of_atoms": 0.25}], "energy_above_that_mixture_meV_per_atom": 31}, "structure": {"cell": {"a": 3.714, "b": 12.71, "c": 9.698}, "sites": [["Y", "4c", 0, 0.0628, 0.25], ["Y", "8f", 0, 0.3664, 0.0557], ["Zn", "4c", 0, 0.7495, 0.25]], "relaxed_in": "r²SCAN", "before_relaxation": {"source": "a calculated one from the Alexandria database", "space_group": "Cmcm", "cell": {"a": 3.665, "b": 12.86, "c": 9.59}, "sites": [["Y", "4c", 0, 0.0574, 0.25], ["Y", "8f", 0, 0.3675, 0.0557], ["Zn", "4c", 0, 0.7448, 0.25]]}}, "notes_on_the_results": {"notes": ["Another structure of this formula, one from Alexandria in space group P4/mmm, lies 20 meV per atom above the crystal."]}, "run_times": {"relaxation_and_ground_state": ["The learned potential PET-MAD, first guess at the structure, which DFT may not use (8 atoms): 11 s on 4 vCPUs (Intel Xeon).", "r²SCAN single point, 17 runs (8 atoms): from 22 s (144 k-points, light settings) to 2.9 min (144 k-points, spin-polarised, light settings) on 4 vCPUs (Intel Xeon), summing to 18 min.", "r²SCAN single point, 10 runs (spin-polarised): from 17 s (16 atoms, 72 k-points, light settings) to 47 s (8 atoms, 432 k-points) on 16 vCPUs, summing to 4.7 min.", "r²SCAN relaxation, 2 runs (8 atoms, 160 k-points, spin-polarised, 5 steps): 29 to 32 s each on 16 vCPUs (Intel Xeon).", "r²SCAN single point with band energies (8 atoms, 432 k-points, bands at 277 k-points, spin-polarised): 68 s on 16 vCPUs (Intel Xeon).", "Together these used 3.1 vCPU-hours."]}}